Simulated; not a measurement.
{"formula": "PrMgNi4H4", "space_group": "Pmn2_1", "property": "magnetic ground state among collinear orders", "method": {"name": "r²SCAN", "program": "our DFT code", "known_error": "On metals of V to Ni other than oxides and halides in our tests, it told rightly whether a magnet has a net moment or is an antiferromagnet in 82 of 96, made strong magnets' net moments 14% too large on average, and gave moments to 13 of 22 that have no magnetic order. Its competing phases and elements may have used any of our builds. Put on one zero, their energies agreed within 0.13 meV per atom in nine of ten, but about one magnetic run in fifty ended in another state."}, "notes": ["The moments are spins alone, and a site's is that within a sphere whose radius is about 0.4 of its atom's shortest bond.", "A label such as Ni1 counts that element's sites, in the structure's order.", "Pr is calculated as trivalent, with its 4f electrons held in the core, so their moment and levels are left out. Its PAW file is pslibrary's, regenerated with an added f projector that was set by agreement with VASP.", "Plain r²SCAN's moments in the antiferromagnetic metals that we tested were about right where the measured ones are large, but 1 to 2 μB too high where those are about 2 μB or less. Plain r²SCAN also gives moments, small or large, to many metals that have no magnetic order."], "caution": "Some of these results are doubtful; see the notes after them.", "values": {"magnetic_order_without_4f_moments": "antiferromagnetic", "kind_of_order_is_decided_in_this_method": true, "net_moment_without_4f_moments_μB_per_formula_unit": 0.0, "site_moments_without_4f_moments_μB": {"Ni1": [0.29, -0.29], "Ni2": [0.35, -0.35], "Ni3": [0.25, -0.25]}, "list_of_orders": [{"order": "the ground state's order (spins opposed in all of the Ni1–Ni3 pairs at 2.92 Å and all of the Ni1–Ni2 pairs at 2.97 Å)", "energy_meV_per_magnetic_atom": -7.0}, {"order": "spins opposed in all of the Ni1–Ni2 pairs at 2.97 Å (0.2 μB on only 1/4 of the Ni)", "energy_meV_per_magnetic_atom": 0.0}, {"order": "parallel spins", "energy_meV_per_magnetic_atom": 0}]}, "structure": {"cell": {"a": 5.068, "b": 5.453, "c": 7.35}, "sites": [["Pr", "2a", 0, 0.2056, 0], ["Mg", "2a", 0, 0.6872, 0.2224], ["Ni", "2a", 0, 0.0535, 0.6195], ["Ni", "2a", 0, 0.5061, 0.6025], ["Ni", "4b", 0.242, 0.2727, 0.3797], ["H", "2a", 0, 0.5702, 0.8199], ["H", "2a", 0, 0.779, 0.5104], ["H", "4b", 0.2533, 0.0143, 0.2552]], "relaxed_in": "r²SCAN", "starting_structure": "a calculated one from the Open Quantum Materials Database"}, "ground_state": {"method": "r²SCAN", "program": "our DFT code", "energy_above_hull_meV_per_atom": 84}, "notes_on_the_results": {"notes": ["By their coarse meshes of k-points, the list's energies can be several meV off.", "Spins are parallel out to 2.71 Å, and opposed in all of the Ni1–Ni3 pairs at 2.92 Å and in all of the Ni1–Ni2 pairs at 2.99 Å. DFT often gives a metal weak moments, outside its 4f shells, that the real one lacks, so this one's may not be real. In the real crystal, ordered 4f spins can induce such weak moments, and set their order.", "This is the lowest state found from 59 collinear starts. The list's distances and energies, per Ni, are from rougher runs with fewer k-points, on the structure relaxed from parallel spins. With the two compared states relaxed and with the full k-points, this state lies 7.7 meV per Ni below parallel spins. The list leaves out further states, from +0.1 up."]}}